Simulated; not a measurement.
{"formula": "Sr2PtCuGa4", "space_group": "Amm2", "property": "relaxed structure and formation energy", "method": {"name": "r²SCAN", "program": "dft", "known_error": "On alloys and other crystals with few anions or none in our tests, it missed measured formation enthalpies by 0.05 eV per atom and volumes by 1.5% on average. Its competing phases and elements may have used any of our builds. Put on one zero, their energies agreed within 0.13 meV per atom in nine of ten, but about one magnetic run in fifty ended in another state."}, "notes": ["A learned potential took the relaxation's first steps, and DFT finished it. No distortion of lower symmetry was looked for, except any that an order of spins or orbitals brings, so the crystal may be unstable against one.", "The values with spin–orbit coupling rest on a further run, with no atom moved. All the others leave it out.", "The hull is built from a list of measured and predicted phases of these elements, in the same method. Most of those were relaxed by a learned potential and then loosely by DFT, which in a few left the potential's cell as it was.", "In our tests the cohesive energies of 22 transition metals missed by 0.4 eV per atom on average, and a compound carries its elements' errors in proportion.", "The states at the Fermi level are averaged over about 0.1 eV.", "A label such as Sr1 counts that element's sites, in the structure's order.", "The formation energy is relative to fcc Sr (ferromagnetic in r²SCAN, unlike the real metal; the moments lower that metal by about 8 meV per Sr atom), fcc Pt, fcc Cu and α-Ga.", "Our list of phases has no other structure of this formula, so none was compared."], "values": {"formation_energy_eV_per_atom": -0.601, "energy_above_hull_meV_per_atom": 43, "cohesive_energy_eV_per_atom": 3.67, "band_gap_eV": 0.0, "states_at_fermi_level_per_eV_per_atom": 0.42, "unenhanced_sommerfeld_coefficient_mJ_per_K2_per_mol_of_atoms": 0.98, "density_g_per_cm3": 6.96, "volume_Å3_per_atom": 21.27, "magnetic_order": "none", "formation_energy_with_spin_orbit_eV_per_atom": -0.594, "band_gap_with_spin_orbit_eV": 0.0, "states_at_fermi_level_with_spin_orbit_per_eV_per_atom": 0.41, "dimensions_of_bonding": 3, "is_polar": true, "nearest_neighbours_Å": {"Cu–Ga": 2.49, "Pt–Ga": 2.57, "Sr–Pt": 3.14, "Sr–Cu": 3.15}, "neighbours": {"Sr1": "3 Pt (1 at 3.14 and 2 at 3.30 Å), 10 Ga (4 at 3.34, 2 at 3.45 and 4 at 3.59 Å) and 2 Sr at 3.79 Å", "Sr2": "3 Cu (1 at 3.15 and 2 at 3.30 Å), 10 Ga (4 at 3.30, 2 at 3.47 and 4 at 3.52 Å) and 2 Sr at 3.79 Å", "Pt": "6 Ga (4 at 2.57 and 2 at 2.60 Å) and 3 Sr (1 at 3.14 and 2 at 3.30 Å)", "Cu": "6 Ga (2 at 2.49 and 4 at 2.54 Å) and 3 Sr (1 at 3.15 and 2 at 3.30 Å)", "Ga1": "1 Cu at 2.49 Å, 2 Pt at 2.57 Å, 3 Ga (1 at 2.83 and 2 at 2.90 Å) and 5 Sr (2 at 3.30, 1 at 3.45 and 2 at 3.59 Å)", "Ga2": "2 Cu at 2.54 Å, 1 Pt at 2.60 Å, 3 Ga (1 at 2.65 and 2 at 2.90 Å) and 5 Sr (2 at 3.34, 1 at 3.47 and 2 at 3.52 Å)"}, "lowest_mixture_of_other_formulas": [{"formula": "SrPtGa2", "space_group": "Cmcm", "share_of_atoms": 0.5, "formation_energy_eV_per_atom": -0.835, "structure_is_by_analogy": true}, {"formula": "SrGa2", "space_group": "P6/mmm", "share_of_atoms": 0.375, "formation_energy_eV_per_atom": -0.602, "structure_is_from": "the Materials Project"}, {"formula": "Cu", "share_of_atoms": 0.125}], "energy_above_that_mixture_meV_per_atom": 43}, "structure": {"cell": {"a": 7.177, "b": 4.146, "c": 11.438}, "sites": [["Sr", "2a", 0, 0, 0], ["Sr", "2b", 0.5, 0, 0.1059], ["Pt", "2a", 0, 0, 0.275], ["Cu", "2b", 0.5, 0, 0.8302], ["Ga", "4c", 0.1972, 0, 0.7247], ["Ga", "4c", 0.3157, 0, 0.3859]], "relaxed_in": "r²SCAN", "before_relaxation": {"source": "a calculated one from the Open Quantum Materials Database", "space_group": "Amm2", "cell": {"a": 7.329, "b": 4.175, "c": 11.386}, "sites": [["Sr", "2a", 0, 0, 0], ["Sr", "2b", 0.5, 0, 0.1022], ["Pt", "2a", 0, 0, 0.275], ["Cu", "2b", 0.5, 0, 0.8262], ["Ga", "4c", 0.1987, 0, 0.7228], ["Ga", "4c", 0.315, 0, 0.3854]]}}, "notes_on_the_results": {"notes": ["No moments survive from a start with parallel spins."]}, "run_times": {"relaxation_and_ground_state": ["The learned potential PET-MAD, first guess at the structure, which DFT may not use (8 atoms): 11 s on 4 vCPUs (AMD EPYC).", "r²SCAN single point, 4 runs (8 atoms): from 12 s (48 k-points, spin-polarised) to 29 s (540 k-points) on 4 vCPUs (AMD EPYC), summing to 79 s.", "r²SCAN relaxation, 2 runs (8 atoms, 4 steps): 13 s (240 k-points) and 20 s (540 k-points) on 16 vCPUs (AMD EPYC).", "r²SCAN single point with band energies (8 atoms, 300 k-points, bands at 244 k-points): 19 s on 16 vCPUs (AMD EPYC).", "r²SCAN single point with density of states (8 atoms, 108 k-points, 864-point k-mesh for the density of states): 32 s on 4 vCPUs (AMD EPYC).", "r²SCAN+SOC single point with density of states (8 atoms, 108 k-points, 864-point k-mesh for the density of states): 35 s on 16 vCPUs (AMD EPYC).", "Together these used 31 vCPU-minutes."]}}